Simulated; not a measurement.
{"formula": "C13H9N5O5Zn", "space_group": "C2/c", "property": "orbital make-up of the electronic states", "method": {"name": "r²SCAN+rVV10, with Löwdin's projections of the states", "program": "our DFT code", "known_error": "In our tests on 61 crystals, our DFT code and VASP agreed within 0.05 eV on a centre and 1 point on a share nine times in ten, but another choice of orbitals often changes a share by 10 to 60% of itself, and typically moves a centre by 0.1 eV, or by 0.3 for an early metal's d and 0.7 for a metal's p."}, "notes": ["Our DFT code projects the states on free atoms' orbitals, made orthogonal by Löwdin's method, and our own script averages over energy, so counts and shares are approximate.", "A shell's centre is the mean energy of the middle 80% of its filled states, over all its element's atoms, and its marks are the means around their 10% and 90% points. Its count includes its share of the bonds, so a formally empty shell has one too.", "In our tests against measurement (in arXiv:1505.05245 and arXiv:2007.11150), r²SCAN put the d states of Zn and Cd 1.6 to 3.2 eV too high.", "Energies are from the valence-band top, and states are counted down to −12 eV, or −17 for Zn 3d. A shell may have gaps between its marks, so its centre is a mean and needn't be a level. Weight in a distant band can pull a mark far out, and the centre too.", "The shares of the highest filled and the lowest empty state are means over any states that are degenerate with them. Those within 0.3 eV can differ, since a flatter band nearby can outweigh that state.", "The rest of the states lies in shells that aren't named, such as most elements' outer s, or in no orbital, as between the atoms. Most metals' empty p shells aren't projected on, so their neighbours' counts and shares take in part of that weight.", "The remaining notes are on the crystal's structure and ground state.", "The gap in r²SCAN+rVV10 is typically 20 to 30% too narrow, by our tests."], "caution": "Some of these results are doubtful; see the notes after them.", "values": {"filled_shells": {"Zn 3d": {"electrons_per_atom": 10.0, "centre_eV": -4.3, "lower_mark_eV": -5.5, "upper_mark_eV": -2.5}, "C 2p": {"electrons_per_atom": 2.7, "centre_eV": -5.08, "lower_mark_eV": -9.9, "upper_mark_eV": -0.5}, "O 2p": {"electrons_per_atom": 4.6, "centre_eV": -3.26, "lower_mark_eV": -8.2, "upper_mark_eV": -0.5}, "N 2p": {"electrons_per_atom": 3.1, "centre_eV": -5.63, "lower_mark_eV": -10.3, "upper_mark_eV": -1.4}, "H 1s": {"electrons_per_atom": 0.7, "centre_eV": -6.49, "lower_mark_eV": -10.0, "upper_mark_eV": -4.0}}, "shares_within_0.3_eV_of_the_valence_band_top_percent": {"C 2p": 65, "O 2p": 22, "N 2p": 9, "Zn 3d": 2, "the rest": 2}, "shares_within_0.3_eV_of_the_conduction_band_bottom_percent": {"C 2p": 67, "O 2p": 15, "N 2p": 11, "H 1s": 1, "the rest": 6}, "shares_of_the_highest_filled_state_percent": {"C 2p": 76, "O 2p": 15, "N 2p": 8, "the rest": 1}, "shares_of_the_lowest_empty_state_percent": {"C 2p": 79, "O 2p": 12, "N 2p": 3, "the rest": 6}}, "structure": {"cell": {"a": 12.258, "b": 13.671, "c": 7.482, "beta": 94.46}, "sites": [["Zn", "4a", 0, 0, 0], ["C", "4e", 0, 0.1753, 0.25], ["C", "4e", 0, 0.2854, 0.25], ["C", "4e", 0, 0.4886, 0.25], ["C", "8f", 0.0812, 0.3355, 0.1676], ["C", "8f", 0.0838, 0.4372, 0.1765], ["C", "8f", 0.178, 0.4104, 0.5867], ["C", "8f", 0.2204, 0.1079, 0.466], ["C", "8f", 0.2289, 0.0483, 0.9234], ["O", "4e", 0, 0.9113, 0.25], ["O", "8f", 0.0398, 0.134, 0.1199], ["O", "8f", 0.0881, 0.227, 0.7497], ["N", "4e", 0, 0.817, 0.25], ["N", "8f", 0.1632, 0.0215, 0.4715], ["N", "8f", 0.1726, 0.4896, 0.113], ["H", "4e", 0, 0.5677, 0.25], ["H", "8f", 0.1109, 0.3618, 0.6058], ["H", "8f", 0.1416, 0.2941, 0.1015], ["H", "8f", 0.1849, 0.1761, 0.5038], ["H", "8f", 0.2059, 0.1239, 0.9042]], "relaxed_in": "r²SCAN+rVV10", "starting_structure": "a measured one from the Crystallography Open Database"}, "ground_state": {"method": "r²SCAN+rVV10", "program": "our DFT code", "energy_above_hull_meV_per_atom": 321, "magnetic_order": "none"}, "notes_on_the_results": {"notes": ["What a shell has below the lowest energy that is counted, as in the 2s bands of N, O and F, is left out, so its count can be short. That limit may run through a band here, so the marks and centres of N 2p and H 1s may depend on it."]}, "run_times": {"this_property": ["Our DFT code, r²SCAN+rVV10 single point with density of states (66 atoms, 36 k-points, 288-point k-mesh for the density of states): 1.9 min on 16 vCPUs (AMD EPYC)."]}}